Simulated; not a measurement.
{"formula": "Sc3P", "space_group": "Pnma", "property": "surface energy and work function", "of": {"face": "(0 0 1)", "termination": "3 Sc, with P at 0.43 Å beneath it as cut"}, "method": {"name": "r²SCAN on a slab", "program": "dft", "known_error": "In our r²SCAN tests, work functions were 0.2 eV too low on average and up to 0.7 (37 faces of 16 crystals), and five elements' mean surface energies within 21% of measurement; compounds' are untested."}, "notes": ["The surface stress is rough: in our test on one face of a metal, it went from 0.8 to 1.9 N/m with the mesh and the thickness.", "The slab is bare and stoichiometric. A learned potential (PET-OMat) chose its cut and starting positions, from which r²SCAN relaxed it. A reconstruction may have been missed, and no other thickness was tried."], "values": {"surface_energy_J_per_m2": 1.59, "work_function_eV": 2.96, "tensile_surface_stress_averaged_over_directions_N_per_m": 0.8, "outer_atoms_move_out_from_slab_middle_A": {"Sc": {"least": -0.51, "greatest": -0.15}}}, "structure": {"cell": {"a": 6.788, "b": 8.436, "c": 5.767}, "sites": [["Sc", "4c", 0.0268, 0.25, 0.1419], ["Sc", "8d", 0.1752, 0.0505, 0.6503], ["P", "4c", 0.3734, 0.25, 0.9279]], "relaxed_in": "r²SCAN", "starting_structure": "a calculated one from the Materials Project", "slab": {"atoms": 32, "thickness_A": 11.5, "surface_cell": {"a": 6.79, "b": 8.44, "gamma": 90.0}}}, "ground_state": {"method": "r²SCAN", "program": "dft", "energy_above_hull_meV_per_atom": 0, "magnetic_order": "none"}, "notes_on_the_results": {"notes": ["The cut breaks 38.4 Sc–Sc (3.12 to 3.62 Å) and 10.5 Sc–P (2.68 to 2.69 Å) bonds per nm², besides 3.5 Sc–P (3.45 Å) contacts, for the two new faces together.", "Another cut of this face gives 1.47 J/m²."]}, "run_times": {"this_property": ["The learned potential PET-OMat, first guess at the structure, which DFT may not use (16 atoms): 12 s on 4 vCPUs (AMD EPYC).", "The learned potential PET-OMat, screening and relaxations of candidate slabs, 4 runs (at most 112 atoms): from 34 s (1 face) to 3.5 min (13 faces) on 16 vCPUs, summing to 5.8 min.", "r²SCAN relaxation in a fixed cell, 6 runs (cell with vacuum): from 43 s (32 atoms, 42 k-points, 4 steps) to 4.1 min (64 atoms, 20 k-points, 6 steps) on 16 vCPUs (AMD EPYC), summing to 8.6 min.", "r²SCAN single point, 10 runs: from 24 s (16 atoms, 640 k-points) to 3.0 min (64 atoms, 35 k-points, cell with vacuum) on 16 vCPUs (AMD EPYC), summing to 9.0 min.", "Together these used 6.3 vCPU-hours.", "These runs were for 6 cuts of its faces together."]}}